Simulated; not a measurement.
{"formula": "NdRu2Ge2", "space_group": "I4/mmm", "property": "surface energy and work function", "of": {"face": "(1 0 1)", "termination": "Ge, with Ru at 0.46 Å beneath it as cut"}, "method": {"name": "r²SCAN on a slab", "program": "our DFT code", "known_error": "In our r²SCAN tests, work functions were 0.2 eV too low on average and up to 0.7 (37 faces of 16 crystals), and five elements' mean surface energies within 21% of measurement; compounds' are untested."}, "notes": ["The surface stress is rough: in our test on one face of a metal, it went from 0.8 to 1.9 N/m with the mesh and the thickness.", "The slab is bare and stoichiometric. A learned potential (PET-OMat) chose its cut and starting positions, from which r²SCAN relaxed it. A reconstruction may have been missed, and no other thickness was tried.", "The remaining notes are on the crystal's structure and ground state.", "Nd is calculated as trivalent, with its 4f electrons held in the core, so their moment and levels are left out. Its PAW file is pslibrary's, regenerated with an added f projector that was set by agreement with VASP."], "values": {"surface_energy_J_per_m2": 1.94, "work_function_eV": 4.61, "tensile_surface_stress_averaged_over_directions_N_per_m": 1.6, "outer_atoms_move_out_from_slab_middle_A": {"Ge": 0.01}}, "structure": {"cell": {"a": 4.275, "c": 10.003}, "sites": [["Nd", "2a", 0, 0, 0], ["Ru", "4d", 0, 0.5, 0.25], ["Ge", "4e", 0, 0, 0.366]], "relaxed_in": "r²SCAN", "starting_structure": "a calculated one from the Materials Project", "slab": {"atoms": 20, "thickness_A": 15.7, "surface_cell": {"a": 4.27, "b": 5.84, "gamma": 111.5}}}, "ground_state": {"method": "r²SCAN", "program": "our DFT code", "energy_above_hull_meV_per_atom": 0, "magnetic_order_without_4f_moments": "none"}, "notes_on_the_results": {"notes": ["The cut breaks 17.2 Nd–Ge (3.31 Å), 8.6 Nd–Ru (3.29 Å), 8.6 Ru–Ge (2.43 Å), 8.6 Ru–Ru (3.02 Å) and 4.3 Ge–Ge (2.68 Å) bonds per nm², for the two new faces together.", "Another cut of this face gives 2.04 J/m²."]}, "run_times": {"this_property": ["The learned potential PET-OMat, first guess at the structure, which DFT may not use (5 atoms): 10 s on 4 vCPUs (AMD EPYC).", "The learned potential PET-OMat, screening and relaxations of candidate slabs, 3 runs (at most 112 atoms): from 47 s (1 face) to 3.0 min (12 faces) on 16 vCPUs (AMD EPYC), summing to 4.7 min.", "Our DFT code, r²SCAN relaxation in a fixed cell, 5 runs (cell with vacuum): from 20 s (15 atoms, 81 k-points, 5 steps) to 71 s (40 atoms, 36 k-points, 5 steps) on 16 vCPUs (AMD EPYC), summing to 3.7 min.", "Our DFT code, r²SCAN single point, 4 runs: from 22 s (5 atoms, 13×13×13 k-mesh) to 97 s (5 atoms, 2,275 k-points) on 4 vCPUs (AMD EPYC), summing to 3.9 min.", "Our DFT code, r²SCAN single point, 6 runs: from 14 s (10 atoms, 1,105 k-points) to 1.9 min (30 atoms, 91 k-points, cell with vacuum) on 16 vCPUs (AMD EPYC), summing to 5.0 min.", "Together these used 3.8 vCPU-hours.", "These runs were for 5 cuts of its faces together."]}}